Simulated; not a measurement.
{"material": "ZrO2 with Y on 3.12% of the cation sites and Ta on 3.12% of the cation sites, stress-free", "series": ["Fluorite oxides with 1 Y on cation sites and 1 Ta on cation sites, in a cell of 32 formula units, stress-free: the host changes", "ZrO2 with 1 X on cation sites and 1 Ta on cation sites, in a cell of 32 formula units, stress-free: the element X changes", "ZrO2 with 1 Y on cation sites and 1 X on cation sites, in a cell of 32 formula units, stress-free: the element X changes", "ZrO2 with n Y on cation sites and n Ta on cation sites, in a cell of 32 formula units, stress-free: the number n changes"], "method": "Plane-wave PAW DFT in our DFT code, with static nuclei, in a neutral periodic cell of 32 formula units, Zr30YTaO64. Structures were searched with the learned potential PET-MAD, which also proposed the steps, and relaxed on r²SCAN+rVV10's forces at the k-point (¼, ¼, ¼). Values in r²SCAN, PBEsol and LDA are each relaxed again in that functional, on its own lattice, and HSE06's are single points on the r²SCAN+rVV10 structures. Energies, gaps and charges are taken on four k-points that include Γ, after a search for lower electronic states, which also tries spin in the main method, and in the others if the gap is narrow. A gap is between the last filled and the first empty level there, a defect's included. The smooth cutoff is centred at 570 eV, or 510 eV in HSE06. The cell's edges are free and its angles held. The polar phase's long axis is a, its polar and spacer layers alternate along b, and its polar axis is c. Space groups are those of the pure oxides. The starting state was tested for a plateau by relaxing its atoms further, towards 0.001 eV/Å, and then its cell if they moved, and any fall of over 0.5 meV per formula unit was kept. The reversed states and any minimum on a route weren't tested so. The cations are in one fixed quasi-random arrangement. Coordinations are Hoppe's effective ones, with their weighted bond lengths. The dopants' and vacancies' sites aren't searched again in the reversed state, so it can differ in energy. Uniform reversal is a climbing elastic band on which the rows of anions along c are held in step, as is the ions' net shift along a and b. The atoms are otherwise free. A barrier is its top over the starting state. That top wasn't tested for a second unstable direction, so a lower way may lie beside it. The polarisation is half the charge that a reversal moves along c, by Berry phases. Those phases, and the images' and the reversed state's energies, are at (¼, ¼, ¼). The steepest slope is the field along c at which the band's own path would run downhill throughout. Nothing is relaxed in a field, so it only estimates the intrinsic coercive field. Real films switch by nuclei and moving walls, at lower fields. The free path holds no atoms, and its barrier depends on the cell's size. It was searched with PET-MAD, on which its way between the saddles rests. The other methods have only the saddle that is highest in the main one.", "known_errors": ["The checks against measurements give mean differences, for r²SCAN+rVV10 unless another method is named. Our marks were set beforehand. A value's is in brackets, and changes between compositions or stresses have to be within 50% of their size, with 80% going the right way.", "The polarisation by the tetragonal route, against spontaneous ones inferred from Y-doped HfO2 films: 12% off on 3 values (mark 20%). This met our marks.", "That polarisation, against √3 times the remanent one of (111) HfO2 films with Ce, Y or Zr: 2.1 times as large on 5 values (mark 20%); the changes are 46% off; 2 of 2 go the right way. This missed our marks. A remanent value counts only the part of a film that is polar and switches.", "The steepest slope of a uniform reversal's energy against its polarisation, on the route where it's least, against the coercive fields along c of (111) HfO2 films with Ce, Y or Zr: 7.7 times as large on 5 values (mark 50%). This missed our marks. Films switch by nuclei and moving walls.", "Barriers have no measured values. Other dopants weren't checked, nor the effects of vacancies or strain.", "VASP's r²SCAN+rVV10 differs by 4% on 22 barriers (of 74 meV per formula unit on average).", "In undoped crystals, on 24 barriers (of 106 meV per formula unit on average), the differences from the RPA are 5% for r²SCAN+rVV10, 7% for r²SCAN, 5% for PBEsol, 9% for LDA and 12% for HSE06.", "The free path is searched twice, the second time harder, and the lower sound one is kept. ", "Our DFT code warns that the Berry phases' mesh is coarse, but 2×2×4 k-points changed 15 polarisations by 0.3% at most.", "Another quasi-random arrangement of the dopants changed 48 uniform barriers by 11% on average, and 37 meV per formula unit at most."], "doubts": ["Some of these results are doubtful; see the notes after them."], "starting_state": {"r²SCAN+rVV10": {"a_b_c_A": [5.273, 5.065, 5.087], "volume_per_cation_site_A3": 33.96, "by_element": {"Y": {"coordination": 6.8, "bond_A": 2.262, "bader_charge_e": 2.25}, "Zr": {"coordination": 6.7, "bond_A": 2.146, "bader_charge_e": 2.69}, "Ta": {"coordination": 6.5, "bond_A": 2.045, "bader_charge_e": 3.04}, "O": {"coordination": 3.4, "bond_A": 2.143, "bader_charge_e": -1.34}}, "mean_anion_shifts_from_fluorite_A": {"tetragonal_along_a": 0.357, "polar_along_c": 0.286, "antipolar_along_c": 0.28}}, "gap_eV": {"r²SCAN+rVV10": 4.14, "HSE06": 5.26}}, "uniform_reversal": {"by the tetragonal structure": {"motion": "The threefold oxygens go back through their fluorite sites, and the same layers end polar.", "barrier_meV_per_formula_unit": {"r²SCAN+rVV10": 39.0, "r²SCAN": 37.6, "PBEsol": 38.7, "LDA": 36.3, "HSE06": 37.9}, "polarisation_uC_per_cm2": {"r²SCAN+rVV10": 53.3, "r²SCAN": 51.2, "PBEsol": 54.0, "LDA": 56.1}, "steepest_slope_as_a_field_there_and_back_MV_per_cm": {"r²SCAN+rVV10": [10.4, 10.5], "r²SCAN": [9.9, 9.8], "PBEsol": [10.7, 10.4], "LDA": [10.6, 10.8]}, "reversed_state's_energy_meV_per_formula_unit": {"r²SCAN+rVV10": -1.9, "r²SCAN": -1.8, "PBEsol": -1.6, "LDA": -1.7}, "r²SCAN+rVV10": {"tetragonal_minimum": "yes", "anions'_mean_travel_against_the_cations_A": 0.573, "effective_charge_of_an_anion_over_that_travel_e": -1.97, "images": {"charge_switched_uC_per_cm2": [0.0, 7.5, 14.4, 21.6, 28.5, 39.9, 53.4, 66.7, 77.7, 85.0, 92.1, 99.1, 106.5], "energy_meV_per_formula_unit": [0.0, 6.8, 21.4, 34.6, 39.0, 31.5, 23.9, 31.1, 37.9, 33.0, 19.6, 4.9, -1.9], "largest_force_left_eV_per_A": 0.05}}, "top": {"r²SCAN+rVV10": {"a_b_c_A": [5.248, 5.092, 5.099], "volume_per_cation_site_A3": 34.06, "by_element": {"Y": {"coordination": 7.2, "bond_A": 2.283, "bader_charge_e": 2.25}, "Zr": {"coordination": 6.3, "bond_A": 2.137, "bader_charge_e": 2.69}, "Ta": {"coordination": 5.4, "bond_A": 1.989, "bader_charge_e": 3.02}, "O": {"coordination": 3.2, "bond_A": 2.134, "bader_charge_e": -1.34}}, "mean_anion_shifts_from_fluorite_A": {"tetragonal_along_a": 0.306, "polar_along_c": 0.124, "antipolar_along_c": 0.093}}, "gap_eV": {"r²SCAN+rVV10": 4.36, "HSE06": 5.5}}}, "with the layers changing roles": {"motion": "The spacer layers turn polar as the polar ones turn into spacers. Halfway is the Pbcn structure, or the tetragonal one where the antipolar shift vanishes.", "barrier_meV_per_formula_unit": {"r²SCAN+rVV10": 102.3, "r²SCAN": 71.8, "PBEsol": 101.3, "HSE06": 52.9}, "HSE06_along_the_band": {"about": "The r²SCAN+rVV10 top is image 6, where the start is 0. HSE06 was run on each inner image whose r²SCAN+rVV10 energy over the start is positive and exceeds 80% of HSE06's at that top, and its highest counts as its top. Its own path wasn't relaxed.", "energy_by_image_meV_per_formula_unit": {"2": 29.5, "3": 49.0, "4": 51.6, "5": 41.4, "6": 36.6, "7": 42.8, "8": 52.9, "9": 50.2, "10": 30.1}}, "another_way": "In r²SCAN+rVV10 this band keeps an antipolar shift halfway, as the Pbcn structure does. A second band to the same state, begun by the tetragonal structure, has a barrier of 39.4 meV per formula unit. So this route's other values aren't for the lowest way to that state.", "polarisation_uC_per_cm2": {"r²SCAN+rVV10": 53.3, "r²SCAN": 51.2, "PBEsol": 54.0, "LDA": 56.1}, "steepest_slope_as_a_field_there_and_back_MV_per_cm": {"r²SCAN+rVV10": [15.3, 15.1], "r²SCAN": [12.2, 12.2], "PBEsol": [15.0, 14.9]}, "reversed_state's_energy_meV_per_formula_unit": {"r²SCAN+rVV10": 0.0, "r²SCAN": 0.1, "PBEsol": 0.0, "LDA": -0.1}, "no_field": "In LDA the band takes another way, or is too irregular for one.", "antipolar_shift_near_halfway_A": {"r²SCAN+rVV10": 0.36, "r²SCAN": 0.37, "PBEsol": 0.35, "LDA": 0.0}, "r²SCAN+rVV10": {"anions'_mean_travel_against_the_cations_A": 0.573, "effective_charge_of_an_anion_over_that_travel_e": -1.97, "images": {"charge_switched_uC_per_cm2": [0.0, 10.8, 23.0, 34.2, 43.7, 52.8, 53.1, 53.5, 62.1, 71.9, 83.2, 95.7, 106.5], "energy_meV_per_formula_unit": [0.0, 12.5, 46.8, 80.8, 98.6, 102.0, 102.4, 102.0, 98.8, 80.7, 46.8, 12.3, 0.0], "largest_force_left_eV_per_A": 0.04}}, "top": {"r²SCAN+rVV10": {"a_b_c_A": [5.667, 5.005, 5.204], "volume_per_cation_site_A3": 36.91, "by_element": {"Y": {"coordination": 5.8, "bond_A": 2.227, "bader_charge_e": 2.26}, "Zr": {"coordination": 5.7, "bond_A": 2.095, "bader_charge_e": 2.7}, "Ta": {"coordination": 5.7, "bond_A": 1.988, "bader_charge_e": 3.05}, "O": {"coordination": 2.9, "bond_A": 2.093, "bader_charge_e": -1.35}}, "mean_anion_shifts_from_fluorite_A": {"tetragonal_along_a": 0.551, "polar_along_c": 0.001, "antipolar_along_c": 0.356}}, "gap_eV": {"r²SCAN+rVV10": 4.73, "HSE06": 5.87}}}, "across the cation planes": {"motion": "The threefold oxygens go on through a plane of cations, by the Pbcm structure. That moves charge the opposite way to the other two routes.", "barrier_meV_per_formula_unit": {"r²SCAN+rVV10": 130.0, "r²SCAN": 143.0, "PBEsol": 135.1, "LDA": 131.4, "HSE06": 164.0}, "polarisation_uC_per_cm2": {"r²SCAN+rVV10": 66.7, "r²SCAN": 68.2, "PBEsol": 66.5, "LDA": 66.3}, "steepest_slope_as_a_field_there_and_back_MV_per_cm": {"r²SCAN+rVV10": [13.8, 14.0], "r²SCAN": [14.8, 15.0], "PBEsol": [14.6, 14.9], "LDA": [14.6, 14.9]}, "reversed_state's_energy_meV_per_formula_unit": {"r²SCAN+rVV10": 0.0, "r²SCAN": 0.1, "PBEsol": 0.0, "LDA": 0.0}, "r²SCAN+rVV10": {"anions'_mean_travel_against_the_cations_A": 0.699, "effective_charge_of_an_anion_over_that_travel_e": -2.02, "images": {"charge_switched_uC_per_cm2": [0.0, 8.6, 19.4, 33.2, 49.4, 67.1, 84.5, 100.3, 114.1, 124.8, 133.4], "energy_meV_per_formula_unit": [0.0, 8.1, 33.6, 73.7, 113.3, 129.9, 113.5, 74.1, 33.6, 8.1, 0.0], "largest_force_left_eV_per_A": 0.04}}, "top": {"r²SCAN+rVV10": {"a_b_c_A": [5.298, 5.012, 4.988], "volume_per_cation_site_A3": 33.11, "by_element": {"Y": {"coordination": 6.6, "bond_A": 2.269, "bader_charge_e": 2.24}, "Zr": {"coordination": 6.1, "bond_A": 2.128, "bader_charge_e": 2.68}, "Ta": {"coordination": 5.8, "bond_A": 2.004, "bader_charge_e": 3.02}, "O": {"coordination": 3.0, "bond_A": 2.112, "bader_charge_e": -1.34}}, "mean_anion_shifts_from_fluorite_A": {"tetragonal_along_a": 0.372, "polar_along_c": 0.625, "antipolar_along_c": 0.624}}, "gap_eV": {"r²SCAN+rVV10": 4.25, "HSE06": 5.3}}}}, "easiest_uniform_route": {"r²SCAN+rVV10": "by the tetragonal structure or with the layers changing roles (within 2 meV)", "note": "r²SCAN+rVV10 counts the second band with the layers changing roles. The other methods have only the first bands."}, "lowest_free_path_found": {"search": "PET-MAD relaxed 14 paths, towards 3 reversed states. The one that was kept, by its r²SCAN+rVV10 top, began as the route by the tetragonal structure, taken as a moving front. It has 3 high summits in PET-MAD, of which r²SCAN+rVV10 refined 2. No path began from the second, lower band with the layers changing roles, which might have led to a lower one.", "barrier_meV_per_formula_unit": {"r²SCAN+rVV10": 33.7, "r²SCAN": 33.4, "PBEsol": 33.1, "LDA": 28.4, "HSE06": 33.3}, "r²SCAN+rVV10": {"barrier_eV_per_cell": 1.08, "barrier_over_the_lowest_uniform_one": 0.86, "rows_of_oxygen_at_the_top": {"under a fifth of the way": 2, "on their way": 6, "over four fifths of the way": 0}}, "top": {"r²SCAN+rVV10": {"a_b_c_A": [5.241, 5.091, 5.097], "volume_per_cation_site_A3": 34.0, "by_element": {"Y": {"coordination": 7.4, "bond_A": 2.295, "bader_charge_e": 2.25}, "Zr": {"coordination": 6.4, "bond_A": 2.141, "bader_charge_e": 2.69}, "Ta": {"coordination": 5.8, "bond_A": 2.007, "bader_charge_e": 3.03}, "O": {"coordination": 3.2, "bond_A": 2.139, "bader_charge_e": -1.35}}, "mean_anion_shifts_from_fluorite_A": {"tetragonal_along_a": 0.303, "polar_along_c": 0.126, "antipolar_along_c": 0.093}}, "gap_eV": {"r²SCAN+rVV10": 4.4, "HSE06": 5.53}}}, "changes": {"from": "ZrO2, stress-free", "the barrier to uniform reversal by the tetragonal structure, in meV per formula unit": {"r²SCAN+rVV10": -3.2, "r²SCAN": -3.2, "PBEsol": -2.8, "LDA": -2.7, "HSE06": -3.2, "methods_agree_on_the_sign": "yes"}, "the barrier to uniform reversal with the layers changing roles, in meV per formula unit": {"r²SCAN+rVV10": -6.8, "r²SCAN": -7.4, "PBEsol": -6.7, "HSE06": -6.6, "methods_agree_on_the_sign": "yes among these, but there is no value in LDA", "note": "The other case's record lists a doubt on this."}, "the barrier to uniform reversal across the cation planes, in meV per formula unit": {"r²SCAN+rVV10": 0.9, "r²SCAN": 0.6, "PBEsol": 0.3, "LDA": 0.7, "HSE06": 0.2, "methods_agree_on_the_sign": "too close to tell"}, "the barrier on the lowest free path found, in meV per formula unit": {"r²SCAN+rVV10": -8.5, "r²SCAN": -7.4, "PBEsol": -8.5, "LDA": -9.9, "HSE06": -7.6, "methods_agree_on_the_sign": "yes", "note": "The two paths differ in kind, as only one has its rows in step at its top."}, "the polarisation that reverses by the tetragonal structure, in μC/cm²": {"r²SCAN+rVV10": -0.4, "r²SCAN": -0.5, "PBEsol": -0.5, "LDA": -0.3, "methods_agree_on_the_sign": "too close to tell"}, "the polarisation that reverses across the cation planes, in μC/cm²": {"r²SCAN+rVV10": 0.2, "r²SCAN": 0.4, "PBEsol": 0.3, "LDA": 0.2, "methods_agree_on_the_sign": "too close to tell"}}, "r²SCAN+rVV10_structure_at_the_top_by_the_tetragonal_structure": {"cell_A": [[10.496, 0.0, 0.0], [0.0, 10.183, 0.0], [0.0, 0.0, 10.197]], "fractional_positions": {"Y": "0.0031 0.0020 0.0147", "Zr": "0.0083 0.0047 0.5119; 0.9924 0.2486 0.2613; 0.9971 0.2471 0.7612; 0.0018 0.5029 0.0111; 0.0055 0.5051 0.5133; 0.9933 0.7496 0.2632; 0.9945 0.7496 0.7641; 0.2419 0.0043 0.2590; 0.2432 0.0011 0.7596; 0.2556 0.2427 0.0048; 0.2589 0.2460 0.5104; 0.2437 0.5014 0.7605; 0.2577 0.7498 0.0101; 0.2571 0.7444 0.5094; 0.5053 0.0025 0.0113; 0.5082 0.0003 0.5095; 0.4950 0.2451 0.2617; 0.4949 0.2444 0.7606; 0.5077 0.5045 0.0080; 0.5098 0.4986 0.5110; 0.4955 0.7467 0.2574; 0.4921 0.7459 0.7581; 0.7436 0.0076 0.2599; 0.7458 0.0003 0.7640; 0.7562 0.2474 0.0105; 0.7592 0.2466 0.5142; 0.7424 0.5056 0.2608; 0.7449 0.5032 0.7613; 0.7573 0.7502 0.0103; 0.7563 0.7489 0.5118", "Ta": "0.2401 0.5031 0.2558", "O": "0.1452 0.1386 0.1427; 0.1042 0.1377 0.3903; 0.1495 0.1288 0.6359; 0.1131 0.1397 0.8849; 0.0853 0.3966 0.1627; 0.1720 0.3943 0.3978; 0.0933 0.3821 0.6472; 0.1602 0.3908 0.9065; 0.1527 0.6277 0.1438; 0.1030 0.6337 0.3900; 0.1476 0.6306 0.6405; 0.1012 0.6343 0.8945; 0.1004 0.8786 0.1624; 0.1667 0.8931 0.4123; 0.0874 0.8876 0.6574; 0.1606 0.8825 0.9010; 0.3933 0.1243 0.1357; 0.3550 0.1114 0.3887; 0.3984 0.1165 0.6370; 0.3564 0.1132 0.8875; 0.3291 0.3694 0.1636; 0.4183 0.3519 0.4140; 0.3398 0.3602 0.6592; 0.4111 0.3583 0.9106; 0.3951 0.6172 0.1366; 0.3459 0.6060 0.3796; 0.3973 0.6165 0.6321; 0.3530 0.6163 0.8857; 0.3451 0.8668 0.1552; 0.4157 0.8503 0.4116; 0.3376 0.8586 0.6576; 0.4109 0.8586 0.9079; 0.6420 0.1344 0.1384; 0.6046 0.1315 0.3879; 0.6485 0.1301 0.6391; 0.6031 0.1338 0.8903; 0.5826 0.3909 0.1591; 0.6661 0.3875 0.4070; 0.5911 0.3854 0.6570; 0.6609 0.3905 0.9078; 0.6458 0.6340 0.1378; 0.5999 0.6307 0.3876; 0.6474 0.6305 0.6379; 0.6032 0.6349 0.8876; 0.5915 0.8889 0.1571; 0.6633 0.8883 0.4056; 0.5889 0.8857 0.6560; 0.6569 0.8907 0.9085; 0.8864 0.1282 0.1446; 0.8545 0.1161 0.3924; 0.8998 0.1199 0.6394; 0.8517 0.1225 0.8854; 0.8377 0.3712 0.1520; 0.9161 0.3618 0.4084; 0.8416 0.3651 0.6559; 0.9120 0.3616 0.9054; 0.8978 0.6239 0.1391; 0.8515 0.6169 0.3905; 0.8981 0.6188 0.6410; 0.8514 0.6132 0.8926; 0.8423 0.8678 0.1558; 0.9144 0.8607 0.4091; 0.8385 0.8645 0.6532; 0.8985 0.8586 0.8977"}}, "notes_on_the_results": {"doubts": ["In LDA the band with the layers changing roles settled on another way than in r²SCAN+rVV10, so its top (36.2 meV per formula unit) isn't counted as this route's barrier.", "In r²SCAN+rVV10 the band with the layers changing roles turns sharply at its highest image, which thus wasn't climbing when the band ended. So that barrier is only that image's height, and may be no saddle's."]}, "run_times": ["tighter r²SCAN+rVV10 relaxations of the phases in our DFT code, 12 runs (96 atoms): 49 to 122 s each on 8 vCPUs (AMD EPYC, Intel Xeon).", "one route's r²SCAN+rVV10 relaxations and elastic bands in our DFT code, with starts and steps from PET-MAD, 4 runs (96 atoms): 472 to 1,032 s each on 8 vCPUs (AMD EPYC).", "a search for paths with PET-MAD, and its r²SCAN+rVV10 saddles in our DFT code, 2 runs (96 atoms): 1,280 to 1,768 s each on 16 vCPUs (AMD EPYC).", "r²SCAN+rVV10 single points in our DFT code, with a search for lower electronic states and Bader charges (96 atoms): 924 s on 16 vCPUs (Intel Xeon).", "the phases, bands and saddle relaxed again in r²SCAN, in our DFT code, with steps from PET-MAD (96 atoms): 1,519 s on 8 vCPUs (AMD EPYC).", "tighter r²SCAN relaxations of the phases in our DFT code (96 atoms): 231 s on 8 vCPUs (AMD EPYC).", "r²SCAN single points in our DFT code, with a search for lower electronic states (96 atoms): 352 s on 16 vCPUs (AMD EPYC).", "the phases, bands and saddle relaxed again in PBEsol, in our DFT code, with steps from PET-MAD (96 atoms): 1,374 s on 8 vCPUs (AMD EPYC).", "tighter PBEsol relaxations of the phases in our DFT code (96 atoms): 251 s on 8 vCPUs (AMD EPYC).", "PBEsol single points in our DFT code, with a search for lower electronic states (96 atoms): 91 s on 16 vCPUs (AMD EPYC).", "the phases, bands and saddle relaxed again in LDA, in our DFT code, with steps from PET-MAD (96 atoms): 2,796 s on 8 vCPUs (AMD EPYC).", "tighter LDA relaxations of the phases in our DFT code (96 atoms): 142 s on 8 vCPUs (Intel Xeon).", "LDA single points in our DFT code, with a search for lower electronic states (96 atoms): 71 s on 16 vCPUs (AMD EPYC).", "HSE06 single points in our DFT code, with a search for lower electronic states (96 atoms): 64 s on one H200.", "r²SCAN+rVV10 single points in our DFT code, with a search for lower electronic states and Berry phases (96 atoms): 1,093 s on 16 vCPUs (AMD EPYC).", "r²SCAN single points in our DFT code, with a search for lower electronic states and Berry phases (96 atoms): 1,214 s on 16 vCPUs (AMD EPYC).", "PBEsol single points in our DFT code, with a search for lower electronic states and Berry phases (96 atoms): 185 s on 16 vCPUs (AMD EPYC).", "LDA single points in our DFT code, with a search for lower electronic states and Berry phases (96 atoms): 338 s on 16 vCPUs (AMD EPYC).", "r²SCAN+rVV10 single points in our DFT code, with a search for lower electronic states, 3 runs (96 atoms): 80 to 264 s each on 16 vCPUs (AMD EPYC, Intel Xeon).", "HSE06 single points in our DFT code, with a search for lower electronic states (96 atoms): 75 s on one H100."]}